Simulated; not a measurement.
{"formula": "Sn3Te4", "space_group": "C2/m", "property": "one free layer's structure and bands, and the energy to peel it off the crystal", "method": {"name": "r²SCAN+rVV10", "program": "dft", "known_error": "In our tests its exfoliation energies lay within the wide scatter of measurements for three crystals and 35% under the one measurement for a fourth, and of gapless layers only graphene has been compared, whose work function it put 0.3 eV too low."}, "notes": ["The layer's values leave out spin–orbit coupling.", "The shortest contact between the crystal's layers is Te–Te.", "The layer was relaxed with about 14 Å of vacuum between its images, keeping its symmetry, and wasn't tested for distortions or unstable vibrations. Its cell is converged to about 0.3% by its stress, with any steps made between relaxations in fixed cells.", "The space group and the ground state are the bulk crystal's, as are the sizes of the errors in the later notes, though their warnings about the method hold for the layer too."], "structure": {"free_layer": {"layer_group_in_its_standard_setting": "p-3m1", "cell": {"a": 4.27, "b": 4.27, "gamma": 120.0}, "columns": ["element", "x", "y", "height_Å"], "atoms": [["Sn", 0.3333, 0.6667, -3.872], ["Sn", 0.0, 0.0, 0.0], ["Sn", 0.6667, 0.3333, 3.872], ["Te", 0.0, 0.0, -5.49], ["Te", 0.6667, 0.3333, -1.813], ["Te", 0.3333, 0.6667, 1.813], ["Te", 0.0, 0.0, 5.49]], "relaxed_in": "r²SCAN+rVV10"}, "bulk_crystal": {"cell": {"a": 7.405, "b": 4.283, "c": 14.256, "beta": 100.46}, "sites": [["Sn", "2a", 0, 0, 0], ["Sn", "4i", 0.4266, 0, 0.2773], ["Te", "4i", 0.1337, 0, 0.3933], ["Te", "4i", 0.2891, 0, 0.8701]], "relaxed_in": "r²SCAN+rVV10", "starting_structure": "a calculated one from the Alexandria database"}}, "values": {"exfoliation_energy_meV_per_Å2": 21.6, "exfoliation_energy_meV_per_atom": 49, "layer_band_gap_eV": 0.0, "layer_states_at_fermi_level_per_eV_per_atom": 0.4, "layer_work_function_eV": 4.97, "layer_magnetic_order": "none", "layer_thickness_between_outermost_nuclei_Å": 10.98, "layer_strain_when_freed_percent": -0.2, "layer_spacing_in_the_crystal_Å": 14.02, "shortest_contact_between_layers_Å": 3.86}, "ground_state": {"method": "r²SCAN+rVV10", "program": "dft", "energy_above_hull_meV_per_atom": 0, "magnetic_order": "none"}, "run_times": {"this_property": ["r²SCAN+rVV10 single point, 7 runs (7 atoms): from 12 s (169 k-points, cell with vacuum) to 29 s (845 k-points) on 16 vCPUs (AMD EPYC), summing to 2.7 min.", "r²SCAN+rVV10 single point (7 atoms, 169 k-points, cell with vacuum): 12 s on 4 vCPUs (AMD EPYC).", "r²SCAN+rVV10 relaxation in a fixed cell, 4 runs (7 atoms, 169 k-points, cell with vacuum): from 13 s to 19 s (both of those: 5 steps) on 16 vCPUs (AMD EPYC), summing to 67 s.", "r²SCAN+rVV10 single point with band energies (7 atoms, 169 k-points, bands at 77 k-points, cell with vacuum): 14 s on 16 vCPUs (AMD EPYC).", "Together these used 65 vCPU-minutes."]}}